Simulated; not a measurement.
{"material": "amorphous SiO₂/largely crystalline HfO₂ with an oxide layer of 75% Mo and 25% Sc", "family": "dipole layers between amorphous silica and largely crystalline hafnia", "design": {"dopant": "Sc", "codopant": "Mo", "share": 75}, "added_cations_1e14_per_cm2": {"Mo": 5.44, "Sc": 1.81}, "method": "Learned potentials made this structure. NEP89 quenched the two films, and PET-MAD relaxed them, and then, with every mass set to 25 u, melted the middle of the stack at 5000 K, held it at 3200 K for 4.5 ps, cooled it to 1400 K in 9 ps and then to 100 K, and relaxed it. r²SCAN at 500 eV (PAW, Γ point, dipole correction) then relaxed it for up to 12 steps, towards 0.12 eV/Å. Atoms tagged 0 stayed where the potentials put them, and those tagged 2 moved as one body. The undoped stacks' and crystalline oxides' values were calculated beforehand in the DFT code, with the same PAW files. A threshold shift is the vacuum step of a blank, which is the same stack with a layer of HfO₂, less this stack's.", "check_against_measurements": "This method missed its check: for six elements, differences between mean shifts were 0.32 V off, where 0.25 was allowed and predicting no change gives 0.44. That supports a large change's direction, and not its size. The other quantities are unchecked. No measured shift was compared for Mo. Measured with Sc alone, in other stacks: −0.05 V for a whole film of its oxide, with fixed charge taken out (Adachi et al., ECS Transactions 11(4), 157, 2007).", "limits": "There is no silicon channel, gate metal or fixed charge, and the layer was put at the interface by hand. The potentials have no explicit long-range electrostatics. PET-MAD's energies favour large dipoles more than r²SCAN's do, so it probably exaggerates differences between layers. The slab's free faces can set its gap. The melt's height is fixed by an assumed volume for each oxide, which the added thickness mostly repeats.", "note": "This is one small glass. Its step scatters from glass to glass by 0.6 to 1.2 V, depending on the layer, so only the mean of many is a prediction. A state's shares are as the DFT code divides it among the atoms, and another division would give other shares.", "zero_of_the_shifts": "The blank only adds HfO₂ to HfO₂, which should shift nothing, yet its vacuum step lies 0.26 ± 0.05 V from that of the stack with no layer, for an unknown cause. So the zero of these shifts is unsure by about that much, and those from the blank were mostly more negative than the measured ones. This layer's mean shift is negative from the blank and positive from the stack with no layer, so the calculation doesn't show which way it moves a threshold.", "threshold_shift_of_all_cells_V": {"mean": -0.142, "standard_error": 0.07, "cells": 127, "mean_from_the_stack_with_no_layer": 0.121}, "r2SCAN": {"vacuum_step_hafnia_less_silica_eV": -0.759, "slab_gap_eV": 2.036, "highest_filled_state_shares": {"O": 0.95, "Si": 0.0, "Hf": 0.04, "Mo": 0.01, "Sc": 0.0}, "lowest_empty_state_shares": {"O": 0.41, "Si": 0.02, "Hf": 0.0, "Mo": 0.56, "Sc": 0.0}, "threshold_shift_V": -0.936, "largest_force_left_eV_per_angstrom": 0.574, "dopants": {"Mo": {"effective_coordination_number": 3.89, "oxygen_bond_angstrom": 1.78, "share_of_its_oxygens_on_Si": 0.26, "share_of_its_oxygens_on_Hf": 0.3}, "Sc": {"effective_coordination_number": 4.32, "oxygen_bond_angstrom": 2.015, "share_of_its_oxygens_on_Si": 0.62, "share_of_its_oxygens_on_Hf": 0.0}}, "Si_O_Si_bridges": 42, "oxygens_on_one_Si": 12, "O_O_bonds": 0}, "structure_from_the_learned_potentials": {"cell_angstrom": [10.5, 10.5, 30.0], "elements": "O O O O O Si Si O O O O O O O Si O O Si O O O Si Si Si Si O O Si O O O Si O Si O O O O O O O Si O O O Si O Si O O Si Si O O Si O Si O O Si Si O O O Si O Si O O Si O Si O O O O Hf Hf O Hf Hf O O O O O O O O Hf O O Hf Hf O Hf O Hf Hf O O O Hf O Hf Hf O Hf O Hf O O O O Hf O Hf Hf O Hf O Hf O Hf O O O O O O O O O O O O O O O Hf Hf Hf O O Mo O O O Sc Mo O O O Sc O O O O Mo O O Mo O Mo O O Mo O O O O O O", "tags": "00010000110000011110000101110100111110010010011010111110110100111001111021121221221111122221212221111121122211212212122211121112221211222121211211111111111111111111111111111", "positions_angstrom": [[8.595, 2.858, 5.086], [7.49, 2.323, 7.397], [4.572, 2.184, 7.681], [3.121, 8.135, 12.696], [8.938, 7.068, 8.338], [7.246, 3.088, 5.988], [4.482, 1.883, 6.092], [7.182, 4.684, 6.27], [5.885, 2.247, 10.13], [4.749, 0.007, 9.358], [0.291, 10.341, 7.751], [3.583, 8.041, 5.635], [9.866, 8.601, 6.045], [5.073, 6.066, 6.199], [10.054, 2.414, 5.689], [10.421, 4.458, 11.354], [1.882, 5.64, 12.491], [4.616, 1.614, 9.208], [3.334, 2.018, 10.082], [5.875, 2.416, 5.408], [7.478, 7.368, 6.236], [3.532, 6.531, 6.239], [8.811, 2.454, 8.319], [5.707, 9.216, 15.866], [6.568, 6.095, 6.773], [9.029, 3.762, 9.218], [2.253, 9.85, 10.188], [2.728, 1.909, 11.596], [2.935, 6.519, 7.759], [4.365, 5.949, 11.9], [10.207, 0.818, 5.351], [3.209, 9.513, 6.222], [1.217, 1.348, 11.382], [0.94, 10.229, 11.066], [0.767, 9.505, 12.442], [3.522, 0.937, 12.671], [8.87, 1.128, 9.205], [2.65, 5.409, 5.425], [6.499, 6.269, 8.394], [3.023, 3.418, 12.164], [4.184, 0.282, 5.847], [2.167, 3.931, 5.966], [0.711, 5.554, 9.16], [8.343, 9.506, 7.864], [10.048, 2.59, 7.299], [7.724, 6.789, 9.372], [3.083, 4.923, 10.018], [9.527, 10.202, 8.761], [8.582, 5.876, 10.385], [0.786, 3.398, 5.262], [4.276, 7.603, 11.768], [4.41, 1.051, 14.058], [10.149, 9.73, 10.164], [4.096, 8.049, 10.169], [0.314, 5.243, 12.695], [2.064, 4.099, 7.6], [3.552, 9.373, 9.39], [4.967, 10.205, 14.738], [1.741, 9.798, 5.627], [9.876, 4.952, 9.917], [8.673, 8.107, 7.069], [3.147, 9.31, 7.824], [10.242, 6.653, 13.247], [5.704, 8.19, 12.258], [7.069, 8.726, 11.615], [3.262, 2.797, 5.561], [2.335, 5.307, 8.671], [7.201, 8.097, 10.137], [1.533, 0.799, 15.247], [3.115, 4.957, 11.651], [8.318, 8.658, 12.545], [0.245, 10.005, 6.161], [3.941, 2.676, 24.847], [7.781, 2.709, 21.048], [4.716, 9.667, 21.111], [1.499, 2.675, 24.907], [8.774, 0.914, 20.801], [2.649, 4.424, 24.482], [9.149, 7.924, 22.893], [0.67, 9.671, 19.243], [0.06, 6.174, 23.383], [9.19, 9.679, 24.843], [5.122, 6.194, 21.25], [2.594, 5.952, 20.724], [4.742, 4.565, 15.484], [1.995, 8.286, 20.039], [7.034, 8.606, 15.228], [9.189, 2.678, 24.846], [6.748, 2.676, 24.9], [2.648, 0.924, 24.481], [6.428, 0.927, 23.082], [7.827, 6.146, 20.959], [7.895, 4.426, 24.474], [3.836, 4.404, 20.824], [1.499, 9.672, 24.906], [0.062, 2.676, 23.377], [9.151, 0.932, 22.889], [0.994, 2.474, 19.29], [3.697, 1.066, 20.752], [7.628, 9.68, 20.992], [2.407, 6.382, 17.92], [10.34, 2.705, 21.193], [2.648, 7.923, 24.483], [2.563, 2.88, 20.609], [0.982, 6.346, 19.581], [5.31, 6.176, 23.373], [6.424, 4.427, 23.083], [7.895, 7.925, 24.475], [9.287, 6.262, 15.84], [6.365, 2.674, 19.524], [3.901, 0.927, 22.895], [10.126, 7.796, 19.189], [6.748, 6.177, 24.899], [3.941, 9.679, 24.853], [8.774, 7.967, 20.75], [3.9, 7.93, 22.896], [3.761, 7.795, 20.765], [7.898, 0.927, 24.473], [1.177, 0.925, 23.092], [0.064, 9.674, 23.376], [10.332, 6.171, 21.255], [9.029, 4.382, 20.715], [2.089, 0.579, 19.678], [5.311, 2.676, 23.374], [5.07, 4.462, 19.315], [0.18, 4.446, 19.258], [5.078, 2.674, 21.264], [1.175, 4.427, 23.096], [1.501, 6.174, 24.914], [3.944, 6.176, 24.85], [10.228, 9.641, 21.144], [6.749, 9.677, 24.901], [7.639, 4.376, 19.182], [7.736, 5.966, 13.716], [9.146, 4.432, 22.891], [3.897, 4.43, 22.893], [9.19, 6.175, 24.854], [4.955, 1.034, 19.298], [1.176, 7.92, 23.094], [6.203, 9.726, 19.287], [5.31, 9.677, 23.377], [6.4, 6.168, 19.474], [1.968, 7.375, 15.371], [6.426, 7.927, 23.084], [6.626, 1.623, 11.711], [6.853, 10.395, 11.38], [9.094, 1.038, 15.366], [5.946, 9.853, 17.31], [8.626, 8.018, 14.328], [2.206, 2.462, 16.252], [7.39, 7.962, 19.201], [10.319, 9.063, 14.86], [10.146, 9.862, 17.447], [1.337, 8.022, 13.481], [10.115, 0.996, 19.344], [1.694, 3.866, 15.489], [5.786, 1.799, 13.323], [7.425, 0.941, 19.219], [6.067, 4.334, 16.505], [6.313, 5.869, 17.345], [0.639, 1.898, 17.202], [2.879, 7.698, 16.808], [2.735, 2.958, 17.877], [10.428, 0.124, 15.854], [4.565, 8.002, 16.148], [5.92, 2.848, 17.421], [8.794, 5.064, 14.719], [7.659, 3.894, 15.526], [4.887, 7.808, 19.166], [3.78, 1.993, 15.194], [2.203, 9.138, 17.497], [10.188, 4.208, 13.84], [8.085, 2.396, 11.917]]}, "structure_after_r2SCAN": {"cell_angstrom": [10.5, 10.5, 30.0], "elements": "O O O O O Si Si O O O O O O O Si O O Si O O O Si Si Si Si O O Si O O O Si O Si O O O O O O O Si O O O Si O Si O O Si Si O O Si O Si O O Si Si O O O Si O Si O O Si O Si O O O O Hf Hf O Hf Hf O O O O O O O O Hf O O Hf Hf O Hf O Hf Hf O O O Hf O Hf Hf O Hf O Hf O O O O Hf O Hf Hf O Hf O Hf O Hf O O O O O O O O O O O O O O O Hf Hf Hf O O Mo O O O Sc Mo O O O Sc O O O O Mo O O Mo O Mo O O Mo O O O O O O", "tags": "00010000110000011110000101110100111110010010011010111110110100111001111021121221221111122221212221111121122211212212122211121112221211222121211211111111111111111111111111111", "positions_angstrom": [[8.595, 2.858, 5.086], [7.49, 2.323, 7.397], [4.572, 2.184, 7.681], [3.126, 8.119, 12.659], [8.938, 7.068, 8.338], [7.246, 3.088, 5.988], [4.482, 1.883, 6.092], [7.182, 4.684, 6.27], [5.947, 2.166, 10.129], [4.791, -0.027, 9.344], [0.291, 10.341, 7.751], [3.583, 8.041, 5.635], [9.866, 8.601, 6.045], [5.073, 6.066, 6.199], [10.054, 2.414, 5.689], [10.39, 4.413, 11.367], [1.971, 5.608, 12.324], [4.667, 1.583, 9.202], [3.38, 1.988, 10.057], [5.875, 2.416, 5.408], [7.478, 7.368, 6.236], [3.532, 6.531, 6.239], [8.811, 2.454, 8.319], [5.685, 8.922, 15.767], [6.568, 6.095, 6.773], [9.024, 3.766, 9.207], [2.278, 9.868, 10.182], [2.797, 1.895, 11.582], [2.935, 6.519, 7.759], [4.465, 5.963, 11.84], [10.207, 0.818, 5.351], [3.209, 9.513, 6.222], [1.264, 1.393, 11.349], [0.966, 10.274, 11.05], [0.766, 9.568, 12.427], [3.53, 0.865, 12.64], [8.868, 1.129, 9.202], [2.65, 5.409, 5.425], [6.499, 6.269, 8.394], [3.187, 3.398, 12.124], [4.184, 0.282, 5.847], [2.167, 3.931, 5.966], [0.731, 5.544, 9.2], [8.343, 9.506, 7.864], [10.048, 2.59, 7.299], [7.728, 6.772, 9.372], [3.173, 4.888, 9.95], [9.527, 10.202, 8.761], [8.584, 5.863, 10.384], [0.786, 3.398, 5.262], [4.292, 7.615, 11.734], [4.449, 0.874, 14.015], [10.172, 9.752, 10.156], [4.082, 8.023, 10.131], [0.436, 5.211, 12.644], [2.064, 4.099, 7.6], [3.565, 9.366, 9.385], [4.945, 10.012, 14.715], [1.741, 9.798, 5.627], [9.876, 4.936, 9.935], [8.673, 8.107, 7.069], [3.147, 9.31, 7.824], [10.356, 6.607, 13.194], [5.678, 8.307, 12.209], [7.121, 8.667, 11.624], [3.262, 2.797, 5.561], [2.335, 5.307, 8.671], [7.191, 8.075, 10.123], [1.516, 0.598, 15.164], [3.243, 4.934, 11.579], [8.331, 8.328, 12.544], [0.245, 10.005, 6.161], [3.91, 2.188, 24.75], [7.766, 2.254, 20.916], [4.7, 9.175, 20.996], [1.468, 2.187, 24.81], [8.738, 0.421, 20.724], [2.617, 3.937, 24.384], [9.117, 7.436, 22.796], [0.654, 9.198, 19.172], [0.029, 5.686, 23.286], [9.158, 9.192, 24.746], [5.09, 5.711, 21.14], [2.588, 5.449, 20.532], [6.11, 3.78, 14.989], [1.958, 7.796, 19.964], [7.019, 8.348, 15.111], [9.157, 2.191, 24.748], [6.716, 2.189, 24.803], [2.616, 0.436, 24.384], [6.397, 0.439, 22.985], [7.79, 5.635, 20.82], [7.863, 3.938, 24.377], [3.831, 3.914, 20.731], [1.468, 9.185, 24.809], [0.031, 2.188, 23.28], [9.12, 0.445, 22.792], [0.98, 1.988, 19.288], [3.692, 0.585, 20.667], [7.602, 9.18, 20.911], [2.349, 6.032, 17.746], [10.316, 2.24, 21.11], [2.616, 7.435, 24.386], [2.548, 2.393, 20.58], [0.962, 5.879, 19.441], [5.279, 5.689, 23.276], [6.393, 3.939, 22.986], [7.864, 7.438, 24.378], [10.05, 6.214, 16.064], [6.349, 2.18, 19.42], [3.869, 0.439, 22.798], [10.098, 7.338, 19.077], [6.717, 5.689, 24.801], [3.91, 9.191, 24.755], [8.753, 7.469, 20.649], [3.868, 7.443, 22.799], [3.735, 7.301, 20.659], [7.866, 0.439, 24.375], [1.145, 0.438, 22.994], [0.032, 9.186, 23.279], [10.308, 5.704, 21.131], [9.016, 3.915, 20.589], [2.055, 0.096, 19.661], [5.279, 2.188, 23.277], [5.083, 3.943, 19.231], [0.171, 3.969, 19.158], [5.067, 2.185, 21.174], [1.143, 3.939, 22.998], [1.47, 5.686, 24.816], [3.912, 5.689, 24.752], [10.197, 9.145, 21.059], [6.718, 9.189, 24.804], [7.665, 3.894, 18.985], [8.124, 5.59, 14.333], [9.114, 3.944, 22.793], [3.866, 3.943, 22.796], [9.158, 5.688, 24.757], [4.932, 0.574, 19.199], [1.145, 7.433, 22.997], [6.183, 9.25, 19.21], [5.278, 9.19, 23.28], [6.356, 5.687, 19.34], [1.987, 7.183, 15.248], [6.395, 7.44, 22.987], [6.75, 1.543, 11.692], [7.17, 10.338, 11.386], [9.015, 0.789, 15.458], [5.932, 9.459, 17.247], [8.679, 7.742, 14.34], [2.245, 2.109, 16.257], [7.355, 7.48, 19.104], [10.316, 8.924, 14.782], [10.126, 9.476, 17.372], [1.336, 8.068, 13.451], [10.096, 0.513, 19.296], [1.676, 3.617, 15.765], [5.841, 1.546, 13.259], [7.41, 0.437, 19.146], [6.81, 3.79, 16.527], [6.328, 5.368, 17.225], [0.653, 1.459, 17.209], [2.884, 7.39, 16.714], [2.784, 2.395, 17.919], [10.4, -0.074, 15.89], [4.555, 7.697, 15.999], [6.178, 2.335, 17.297], [9.491, 4.89, 15.146], [8.743, 3.638, 16.249], [4.83, 7.308, 19.036], [3.805, 1.842, 15.134], [2.24, 8.826, 17.451], [10.628, 4.149, 13.861], [8.124, 2.438, 11.949]]}, "run_times": ["melt and quench of 2 cells with the learned potential PET-MAD, 64 runs (173 atoms): 3,276 to 6,754 s each on 4 vCPUs (AMD EPYC).", "r²SCAN relaxation, 128 runs (173 atoms): 110 to 1,056 s each on 16 vCPUs (AMD EPYC, Intel Xeon).", "HSE06 single point, 4 runs (173 atoms): 512 to 878 s each on 16 vCPUs (AMD EPYC, Intel Xeon)."]}